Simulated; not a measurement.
{"formula": "Zr5Sb3As", "space_group": "P6_3/mcm", "property": "shifts of the vibrations at Γ with pressure", "method": {"name": "harmonic modes at Γ, from force constants by perturbation theory in r²SCAN, in cells with 2% less and more volume, with the shape and atoms relaxed", "program": "The DFT code, with our own scripts for the modes and their slopes", "known_error": "In our only test on a metal, Sb, the slope was nearly twice the measured one, while in 14 insulators without moments, half of 62 measured slopes, all under 10 cm⁻¹ per GPa, were met within 0.4."}, "notes": ["A Grüneisen parameter is −d ln ν/d ln V, and a slope is that times the frequency over the bulk modulus, both at zero pressure and 0 K.", "In our tests, two codes' Grüneisen parameters differed by up to 0.15 for lines above 170 cm⁻¹, and mostly by up to 0.4 for those from 90 to 150, and none under 90 was compared. For a line near 90 cm⁻¹ that pressure softens fast, they were −5.9 and −4.4.", "In our tests on 20 non-magnetic metals in r²SCAN, 1.5 times the k-points along each axis changed the highest line's Grüneisen parameter by 3% or less in 18, and by 10 and 14% in the other two.", "The k-points can move a metal's low modes far: in our tests a denser mesh raised one by half in one metal, and made a large imaginary one real in another.", "The values leave out spin–orbit coupling."], "caution": "Some of these results are doubtful; see the notes after them.", "values": {"highest_mode_slope_cm-1_per_GPa": 2.9, "highest_mode_gruneisen_parameter": 1.26, "least_gruneisen_parameter_of_modes_from_50_cm-1": 0.8, "modes": [{"frequency_cm-1": 80, "symmetry": "E2u", "allowed_in": "neither Raman nor infrared", "gruneisen_parameter": 1.9, "slope_cm-1_per_GPa": 1.3, "kinetic_energy_and_motion": "Sb 51%, Zr 40%"}, {"frequency_cm-1": 87, "symmetry": "A2g", "allowed_in": "neither Raman nor infrared", "gruneisen_parameter": 2.1, "slope_cm-1_per_GPa": 1.6, "kinetic_energy_and_motion": "Zr 58%, Sb 42%"}, {"frequency_cm-1": 94, "symmetry": "B1u", "allowed_in": "neither Raman nor infrared", "gruneisen_parameter": 0.8, "slope_cm-1_per_GPa": 0.6, "kinetic_energy_and_motion": "Zr 48%, Sb 42%"}, {"frequency_cm-1": 95, "symmetry": "E1u", "allowed_in": "infrared", "gruneisen_parameter": 1.6, "slope_cm-1_per_GPa": 1.3, "kinetic_energy_and_motion": "Zr 46%, Sb 37%, As 17%"}, {"frequency_cm-1": 100, "symmetry": "A2u", "allowed_in": "infrared", "gruneisen_parameter": 4.0, "slope_cm-1_per_GPa": 3.4, "kinetic_energy_and_motion": "Zr 47%, Sb 32%, As 20%"}, {"frequency_cm-1": 104, "symmetry": "E1g", "allowed_in": "Raman", "gruneisen_parameter": 1.1, "slope_cm-1_per_GPa": 1.0, "kinetic_energy_and_motion": "Sb 62%, Zr 38%"}, {"frequency_cm-1": 105, "symmetry": "B1g", "allowed_in": "neither Raman nor infrared", "gruneisen_parameter": 2.7, "slope_cm-1_per_GPa": 2.4, "kinetic_energy_and_motion": "Zr 100%"}, {"frequency_cm-1": 106, "symmetry": "E2g", "allowed_in": "Raman", "gruneisen_parameter": 1.6, "slope_cm-1_per_GPa": 1.5, "kinetic_energy_and_motion": "Zr 53%, Sb 47%"}, {"frequency_cm-1": 117, "symmetry": "E2u", "allowed_in": "neither Raman nor infrared", "gruneisen_parameter": 3.0, "slope_cm-1_per_GPa": 3.0, "kinetic_energy_and_motion": "Sb 40%, Zr 34%, As 26%"}, {"frequency_cm-1": 125, "symmetry": "B2u", "allowed_in": "neither Raman nor infrared", "gruneisen_parameter": 1.7, "slope_cm-1_per_GPa": 1.9, "kinetic_energy_and_motion": "Zr 56%, Sb 44%"}, {"frequency_cm-1": 126, "symmetry": "B2g", "allowed_in": "neither Raman nor infrared", "gruneisen_parameter": 1.3, "slope_cm-1_per_GPa": 1.4, "kinetic_energy_and_motion": "Sb 55%, Zr 45%"}, {"frequency_cm-1": 131, "symmetry": "E2g", "allowed_in": "Raman", "gruneisen_parameter": 1.8, "slope_cm-1_per_GPa": 2.0, "kinetic_energy_and_motion": "Sb 58%, Zr 42%"}, {"frequency_cm-1": 133, "symmetry": "E1g", "allowed_in": "Raman", "gruneisen_parameter": 2.8, "slope_cm-1_per_GPa": 3.2, "kinetic_energy_and_motion": "Zr 85%"}, {"frequency_cm-1": 133, "symmetry": "E1u", "allowed_in": "infrared", "gruneisen_parameter": 2.1, "slope_cm-1_per_GPa": 2.4, "kinetic_energy_and_motion": "Zr 85%"}, {"frequency_cm-1": 134, "symmetry": "A2u", "allowed_in": "infrared", "gruneisen_parameter": 2.1, "slope_cm-1_per_GPa": 2.5, "kinetic_energy_and_motion": "Zr 74%, Sb 26%"}, {"frequency_cm-1": 138, "symmetry": "A1g", "allowed_in": "Raman", "gruneisen_parameter": 1.4, "slope_cm-1_per_GPa": 1.7, "kinetic_energy_and_motion": "Sb 76%, Zr 24%"}, {"frequency_cm-1": 154, "symmetry": "B2g", "allowed_in": "neither Raman nor infrared", "gruneisen_parameter": 2.9, "slope_cm-1_per_GPa": 3.8, "kinetic_energy_and_motion": "Zr 55%, Sb 45%"}, {"frequency_cm-1": 155, "symmetry": "E2u", "allowed_in": "neither Raman nor infrared", "gruneisen_parameter": 1.9, "slope_cm-1_per_GPa": 2.5, "kinetic_energy_and_motion": "Zr 93%"}, {"frequency_cm-1": 158, "symmetry": "E2g", "allowed_in": "Raman", "gruneisen_parameter": 2.0, "slope_cm-1_per_GPa": 2.8, "kinetic_energy_and_motion": "Zr 82%, Sb 18%"}, {"frequency_cm-1": 162, "symmetry": "A2g", "allowed_in": "neither Raman nor infrared", "gruneisen_parameter": 1.9, "slope_cm-1_per_GPa": 2.7, "kinetic_energy_and_motion": "Zr 52%, Sb 48%"}, {"frequency_cm-1": 162, "symmetry": "B1u", "allowed_in": "neither Raman nor infrared", "gruneisen_parameter": 1.5, "slope_cm-1_per_GPa": 2.1, "kinetic_energy_and_motion": "Sb 52%, As 26%, Zr 22%"}, {"frequency_cm-1": 172, "symmetry": "E2g", "allowed_in": "Raman", "gruneisen_parameter": 2.01, "slope_cm-1_per_GPa": 3.0, "kinetic_energy_and_motion": "Zr 59%, Sb 41%"}, {"frequency_cm-1": 174, "symmetry": "B2u", "allowed_in": "neither Raman nor infrared", "gruneisen_parameter": 2.07, "slope_cm-1_per_GPa": 3.1, "kinetic_energy_and_motion": "Sb 56%, Zr 44%"}, {"frequency_cm-1": 181, "symmetry": "E1u", "allowed_in": "infrared", "gruneisen_parameter": 1.59, "slope_cm-1_per_GPa": 2.5, "kinetic_energy_and_motion": "Sb 60%, Zr 21%, As 19%"}, {"frequency_cm-1": 184, "symmetry": "E1g", "allowed_in": "Raman", "gruneisen_parameter": 1.74, "slope_cm-1_per_GPa": 2.7, "kinetic_energy_and_motion": "Zr 77%, Sb 23%"}, {"frequency_cm-1": 188, "symmetry": "A2u", "allowed_in": "infrared", "gruneisen_parameter": 1.56, "slope_cm-1_per_GPa": 2.5, "kinetic_energy_and_motion": "As 71%, Zr 28%; stretches Zr–As"}, {"frequency_cm-1": 195, "symmetry": "E1u", "allowed_in": "infrared", "gruneisen_parameter": 1.77, "slope_cm-1_per_GPa": 3.0, "kinetic_energy_and_motion": "Zr 51%, Sb 49%"}, {"frequency_cm-1": 198, "symmetry": "E2g", "allowed_in": "Raman", "gruneisen_parameter": 1.81, "slope_cm-1_per_GPa": 3.1, "kinetic_energy_and_motion": "Zr 63%, Sb 37%"}, {"frequency_cm-1": 206, "symmetry": "E2u", "allowed_in": "neither Raman nor infrared", "gruneisen_parameter": 1.86, "slope_cm-1_per_GPa": 3.3, "kinetic_energy_and_motion": "As 65%, Zr 33%; stretches Zr–As"}, {"frequency_cm-1": 211, "symmetry": "A1g", "allowed_in": "Raman", "gruneisen_parameter": 1.75, "slope_cm-1_per_GPa": 3.2, "kinetic_energy_and_motion": "Zr 76%, Sb 24%"}, {"frequency_cm-1": 241, "symmetry": "B1u", "allowed_in": "neither Raman nor infrared", "gruneisen_parameter": 2.12, "slope_cm-1_per_GPa": 4.3, "kinetic_energy_and_motion": "Zr 97%"}, {"frequency_cm-1": 242, "symmetry": "A2g", "allowed_in": "neither Raman nor infrared", "gruneisen_parameter": 2.1, "slope_cm-1_per_GPa": 4.3, "kinetic_energy_and_motion": "Zr 91%"}, {"frequency_cm-1": 245, "symmetry": "E1u", "allowed_in": "infrared", "gruneisen_parameter": 1.8, "slope_cm-1_per_GPa": 3.8, "kinetic_energy_and_motion": "As 51%, Zr 47%; stretches Zr–As"}, {"frequency_cm-1": 265, "symmetry": "B1u", "allowed_in": "neither Raman nor infrared", "gruneisen_parameter": 1.26, "slope_cm-1_per_GPa": 2.9, "kinetic_energy_and_motion": "As 63%, Zr 33%; stretches Zr–As"}], "bulk_modulus_GPa": 117, "percent_change_of_axes_for_1_percent_of_volume": {"a": 0.27, "c": 0.46}}, "structure": {"cell": {"a": 8.629, "c": 5.95}, "sites": [["Zr", "4d", "1/3", "2/3", 0], ["Zr", "6g", 0.2625, 0, 0.25], ["Sb", "6g", 0.6043, 0, 0.25], ["As", "2b", 0, 0, 0]], "relaxed_in": "r²SCAN", "starting_structure": "a calculated one from the Materials Project"}, "ground_state": {"method": "r²SCAN", "program": "dft", "energy_above_hull_meV_per_atom": 23, "magnetic_order": "none"}, "notes_on_the_results": {"notes": ["If it's really a metal, free electrons largely hide the infrared lines.", "A separate calculation of its harmonic spectrum, by frozen waves, found no imaginary mode at its own wavevectors."]}, "run_times": {"this_property": ["r²SCAN relaxation in a fixed cell, 7 runs (18 atoms, 324 k-points): from 15 s (1 step) to 28 s (4 steps) on 16 vCPUs (AMD EPYC), summing to 2.4 min.", "r²SCAN DFPT Γ-point phonons with their ground state, 3 runs (18 atoms, 324 k-points): 37 to 40 min each on 16 vCPUs (AMD EPYC), summing to 1.9 h.", "Together these used 32 vCPU-hours."]}}